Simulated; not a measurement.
{"formula": "LaHf2F11", "space_group": "Ibam", "property": "relaxed structure and formation energy", "method": {"name": "r²SCAN", "program": "dft", "known_error": "On oxides and halides in our tests, it missed measured formation enthalpies by 0.07 eV per atom and volumes by 1% on average. Its competing phases and elements may have used any of our builds. Put on one zero, their energies agreed within 0.13 meV per atom in nine of ten, but about one magnetic run in fifty ended in another state."}, "notes": ["A learned potential took the relaxation's first steps, and DFT finished it. No distortion of lower symmetry was looked for, except any that an order of spins or orbitals brings, so the crystal may be unstable against one.", "The values with spin–orbit coupling rest on a further run, with no atom moved. All the others leave it out.", "The hull is built from a list of measured and predicted phases of these elements, in the same method. Most of those were relaxed by a learned potential and then loosely by DFT, which in a few left the potential's cell as it was.", "In our tests the cohesive energies of 22 transition metals missed by 0.4 eV per atom on average, and a compound carries its elements' errors in proportion.", "A label such as F1 counts that element's sites, in the structure's order.", "The formation energy is relative to double hcp La, hcp Hf and F₂ molecules.", "Our list of phases has no other structure of this formula, so none was compared.", "The relaxed crystal is itself among the listed phases, one from the Materials Project.", "The gap of a halide in r²SCAN is typically 25 to 35% too narrow, by our tests."], "values": {"formation_energy_eV_per_atom": -4.191, "energy_above_hull_meV_per_atom": 8, "cohesive_energy_eV_per_atom": 6.07, "band_gap_eV": 7.27, "gap_is_direct": false, "least_direct_gap_eV": 7.29, "density_g_per_cm3": 5.37, "volume_Å3_per_atom": 15.58, "magnetic_order": "none", "formation_energy_with_spin_orbit_eV_per_atom": -4.188, "band_gap_with_spin_orbit_eV": 7.2, "least_direct_gap_with_spin_orbit_eV": 7.2, "dimensions_of_bonding": 3, "is_polar": false, "nearest_neighbours_Å": {"Hf–F": 2.02, "La–F": 2.42}, "neighbours": {"La": "8 F (4 at 2.42 and 4 at 2.43 Å) [LaF₈ square antiprism]", "Hf": "7 F at 2.02 to 2.10 Å", "F1": "2 Hf at 2.09 Å (180° apart)", "F2": "2 Hf at 2.08 and 2.10 Å (162° apart)", "F3": "1 Hf at 2.02 Å and 1 La at 2.42 Å", "F4": "1 Hf at 2.03 Å and 1 La at 2.43 Å"}, "lowest_mixture_of_other_formulas": [{"formula": "HfF4", "space_group": "P4_2/m", "share_of_atoms": 0.714, "formation_energy_eV_per_atom": -4.076, "structure_is_by_analogy": true}, {"formula": "LaF3", "space_group": "P-3c1", "share_of_atoms": 0.286, "formation_energy_eV_per_atom": -4.508, "structure_is_from": "the Materials Project"}], "energy_above_that_mixture_meV_per_atom": 8}, "structure": {"cell": {"a": 7.76, "b": 10.089, "c": 11.146}, "sites": [["La", "4a", 0, 0, 0.25], ["Hf", "8j", 0.1314, 0.3196, 0], ["F", "4d", 0.5, 0, 0], ["F", "8j", 0.1314, 0.7196, 0], ["F", "16k", 0.1022, 0.1879, 0.1351], ["F", "16k", 0.238, 0.0768, 0.3732]], "relaxed_in": "r²SCAN", "before_relaxation": {"source": "a calculated one from the Materials Project", "space_group": "Ibam", "cell": {"a": 7.716, "b": 10.042, "c": 11.098}, "sites": [["La", "4a", 0, 0, 0.25], ["Hf", "8j", 0.1312, 0.3196, 0], ["F", "4d", 0.5, 0, 0], ["F", "8j", 0.131, 0.7201, 0], ["F", "16k", 0.103, 0.1872, 0.1345], ["F", "16k", 0.2392, 0.0773, 0.3728]]}}, "notes_on_the_results": {"notes": ["Through its 8 F, La shares corners with 8 Hf. Through its 7 F, Hf shares corners with 4 La and 3 Hf.", "The HfF₄ in the mixture lies 6 meV per atom below a measured form, which is in space group C2/c (COD 1539700).", "No moments survive from a start with parallel spins.", "The band gap is indirect, from a point near k = (0.21, 0, 1) to the zone-boundary point k = (0.5, 0.5, 0). The least direct gap lies at the zone-boundary point k = (0, 0, 1). Here k is in the reciprocal axes of the conventional cell."]}, "run_times": {"relaxation_and_ground_state": ["The learned potential PET-MAD, first guess at the structure, which DFT may not use (28 atoms): 11 s on 4 vCPUs (AMD EPYC).", "r²SCAN single point, 3 runs (28 atoms): from 6 s (16 k-points) to 26 s (96 k-points) on 4 vCPUs, summing to 54 s.", "r²SCAN relaxation (28 atoms, 3×3×3 k-mesh, 5 steps): 20 s on 4 vCPUs (Intel Xeon 6975P-C).", "r²SCAN single point with band energies, 3 runs (28 atoms, 3×3×3 k-mesh): from 27 s (bands at 33 k-points) to 48 s (bands at 54 k-points) on 4 vCPUs (Intel Xeon), summing to 1.8 min.", "r²SCAN+SOC single point with band energies (28 atoms, 16 k-points, bands at 12 k-points): 21 s on 16 vCPUs (Intel Xeon).", "Together these used 18 vCPU-minutes."]}}